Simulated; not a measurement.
{"formula": "CaSF", "space_group": "I4/mmm", "property": "relaxed structure and formation energy", "method": {"name": "r²SCAN", "program": "dft", "known_error": "On oxides and halides in our tests, it missed measured formation enthalpies by 0.07 eV per atom and volumes by 1% on average. Its competing phases and elements may have used any of our builds. Put on one zero, their energies agreed within 0.13 meV per atom in nine of ten, but about one magnetic run in fifty ended in another state."}, "notes": ["The hull is built from a list of measured and predicted phases of these elements, in the same method. Most of those were relaxed by a learned potential and then loosely by DFT, which in a few left the potential's cell as it was.", "The formation energy is relative to fcc Ca, orthorhombic S₈ and F₂ molecules.", "The gap in r²SCAN is typically 20 to 30% too narrow, by our tests."], "structure": {"cell": {"a": 3.821, "c": 14.526}, "sites": [["Ca", "4e", 0, 0, 0.1565], ["S", "4e", 0, 0, 0.428], ["F", "4d", 0, 0.5, 0.25]], "relaxed_in": "r²SCAN", "before_relaxation": {"source": "a guess, made by putting other elements into another crystal's structure, and relaxing or resizing it with learned potentials", "space_group": "C2/m", "cell": {"a": 5.427, "b": 5.401, "c": 7.512, "beta": 106.65}, "sites": [["Ca", "4i", 0.1816, 0, 0.8109], ["S", "4i", 0.3932, 0, 0.3589], ["F", "4g", 0, 0.2455, 0]]}}, "values": {"formation_energy_eV_per_atom": -2.887, "energy_above_hull_meV_per_atom": 56, "cohesive_energy_eV_per_atom": 4.86, "band_gap_eV": 2.28, "gap_is_direct": true, "least_direct_gap_eV": 2.28, "density_g_per_cm3": 2.85, "volume_Å3_per_atom": 17.67, "magnetic_order": "none", "dimensions_of_bonding": 3, "is_polar": false, "nearest_neighbours_Å": {"S–S": 2.09, "Ca–F": 2.34}, "neighbours": {"Ca": "4 F at 2.34 Å and 4 S at 2.97 Å", "S": "1 S at 2.09 Å and 4 Ca at 2.97 Å", "F": "4 Ca at 2.34 Å"}, "shortest_distances_of_other_pairs_Å": {"Ca–Ca": 3.82}, "lowest_mixture_of_other_formulas": [{"formula": "CaF2", "space_group": "Fm-3m", "share_of_atoms": 0.5, "formation_energy_eV_per_atom": -4.245, "structure_is_from": "the Materials Project"}, {"formula": "CaS", "space_group": "Fm-3m", "share_of_atoms": 0.333, "formation_energy_eV_per_atom": -2.461, "structure_is_from": "the Materials Project"}, {"formula": "S", "share_of_atoms": 0.167}], "energy_above_that_mixture_meV_per_atom": 56}, "notes_on_the_results": {"notes": ["DFT reaches this structure both by itself and after a learned potential has taken the relaxation's first steps. No distortion of lower symmetry was looked for, except any that an order of spins or orbitals brings, so the crystal may be unstable against one.", "The crystal's relaxation began in space group C2/m with 6 atoms in the primitive cell, and ended within 0.03 Å of the higher symmetry of space group I4/mmm.", "Through its 4 S and 4 F, Ca shares faces with 4 Ca, edges with 4 Ca, and corners with 4 Ca.", "Another structure of this formula, one built by analogy with a form of BaSF, in space group C2/m, is level with the crystal, and has nearly the same volume.", "No moments survive from a start with parallel spins.", "The band gap is direct, at the zone-boundary point k = (0, 0, 1). Here k is in the reciprocal axes of the conventional cell."]}, "run_times": {"relaxation_and_ground_state": ["The learned potential PET-MAD, first guess at the structure, which DFT may not use (6 atoms): 16 s on 4 vCPUs (AMD EPYC).", "r²SCAN single point, 2 runs (6 atoms, 96 k-points, spin-polarised): 10 s each on 4 vCPUs (Intel Xeon).", "r²SCAN relaxation, 3 runs (6 atoms): from 9 s (60 k-points, 6 steps) to 24 s (108 k-points, 6 steps) on 4 vCPUs (Intel Xeon), summing to 49 s.", "r²SCAN relaxation (6 atoms, 384 k-points, 2 steps): 5 s on 16 vCPUs (AMD EPYC).", "r²SCAN single point with band energies, 4 runs (6 atoms, 108 k-points): from 11 s (bands at 164 k-points) to 13 s (bands at 10 k-points) on 4 vCPUs (Intel Xeon), summing to 46 s.", "Together these used 10 vCPU-minutes."]}}